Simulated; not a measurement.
{"formula": "TlMo2O2Cl7", "space_group": "Pmmn", "property": "electronic permittivity and Born charges", "method": {"name": "HSE06 perturbation theory, with the ions held, on the structure from r²SCAN+U+rVV10 (U = 2.7 eV on Mo), in its magnetic order and averaged over that order's domains", "program": "dft", "known_error": "In our tests of HSE06 on 15 magnetic insulators, beside four in which it gave no value or didn't finish, the electronic permittivity was typically 6% from the measured one, and no crystal's mean error was much over 10%, except in two compounds of Eu, whose values were 20 and 51% too high, but no tested crystal was made of layers or chains or had a moment on a 4d or 5d metal."}, "notes": ["The indices and the reflectance, at normal incidence, hold well below the gap and above the vibrations, and the polarisability is by Clausius and Mossotti's relation. A single permittivity is a mean over directions, and the single index and the reflectance follow from the mean electronic permittivity. The principal indices are listed lowest first, and the birefringence is their spread.", "Tensors have x along a and y in the plane of a and b, and a Born tensor is that of the atom at its site's listed position, with a row for each direction of the field. An element's sites are numbered in the structure's order.", "The structure's stability wasn't tested in HSE06.", "The values leave out spin–orbit coupling.", "The remaining notes are on the crystal's structure and ground state.", "r²SCAN+U+rVV10 can choose the wrong magnetic order, or give one to a crystal that really has none.", "A U can give moments to a compound with one d electron that really has none, as it does the metal SrVO₃, and VO₂, whose ions really pair."], "caution": "The crystal's structure or ground state is in some doubt; see the notes after the results.", "values": {"electronic_permittivity": 3.51, "refractive_index": 1.87, "principal_refractive_indices": [1.843, 1.873, 1.908], "birefringence": 0.065, "reflectance_below_the_gap": 0.093, "electronic_polarisability_Å3_per_formula_unit": 31.5, "electronic_permittivity_tensor": [[3.51, 0, 0], [0, 3.64, 0], [0, 0, 3.39]], "born_charges_e": [{"site": "Tl", "mean": 1.76, "tensor": [[1.88, 0, 0], [0, 1.69, 0], [0, 0, 1.72]]}, {"site": "Mo", "mean": 3.63, "tensor": [[3.28, 0, 0], [0, 3.88, -0.21], [0, -0.08, 3.73]]}, {"site": "O", "mean": -1.12, "tensor": [[-0.57, 0, 0], [0, -0.81, 0.74], [0, 0.65, -1.97]]}, {"site": "Cl1", "mean": -1.2, "tensor": [[-0.96, 0, 0], [0, -1.28, 0], [0, 0, -1.35]]}, {"site": "Cl2", "mean": -0.92, "tensor": [[-0.93, 0, 0.28], [0, -1.35, 0], [0.34, 0, -0.46]]}, {"site": "Cl3", "mean": -0.94, "tensor": [[-1.12, 0.38, 0.5], [0.45, -0.96, -0.58], [0.41, -0.4, -0.74]]}]}, "structure": {"origin_choice": 2, "cell": {"a": 6.894, "b": 9.517, "c": 8.813}, "sites": [["Tl", "2a", 0.25, 0.25, 0.0502], ["Mo", "4e", 0.25, 0.5659, 0.6777], ["O", "4e", 0.25, 0.0075, 0.5076], ["Cl", "2b", 0.25, 0.75, 0.9076], ["Cl", "4f", 0.5097, 0.25, 0.3996], ["Cl", "8g", 0.0085, 0.0559, 0.8061]], "relaxed_in": "r²SCAN+U+rVV10 (U = 2.7 eV on Mo)", "starting_structure": "a calculated one from the Materials Project"}, "ground_state": {"method": "r²SCAN+U+rVV10", "program": "dft", "energy_above_hull_meV_per_atom": 34, "magnetic_order": "antiferromagnetic"}, "notes_on_the_results": {"notes": ["Light that passes straight through the layers has indices of 1.873 and 1.908, which differ by 0.035.", "The remaining notes are on the crystal's structure and ground state.", "A U works against bonds between atoms of Mo or W, and favours moments in their place. In this crystal, atoms of Mo or W have moments, and their polyhedra share edges or faces. Not all such neighbours really bond. But if these do, their moments, their couplings and the gap may be false, and a form with shorter bonds may be more stable. An oxide may also seem much more stable than it is: of 36 with such moments, the U lowered the energy above the hull in 28, and by over 100 meV per atom in 11.", "The gap in r²SCAN+U+rVV10 may be too narrow, but a U on Mo or W can also open a gap in a crystal that is really a metal."]}, "run_times": {"this_property": ["HSE06 single point (48 atoms, 6 k-points, spin-polarised): 30 min on 16 vCPUs (AMD EPYC).", "HSE06 DFPT permittivity and Born charges with their ground state (48 atoms, 6 k-points, further k-points of its own for the field's response, spin-polarised): 18 min on 32 vCPUs (AMD EPYC).", "Together these used 17 vCPU-hours."]}}